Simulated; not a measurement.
{"step": "BH3* → BH2* + H*", "covered_by": "Me-amd*, 4 in the cell, or 2.4 a nm²", "abbreviations": {"Me-amd": "N,N'-dimethylacetamidinate, C4H9N2"}, "face": "Ru(10-15)", "about": "Part of a network of reactions for the thermal atomic layer deposition of Ru on itself. The slab was cut from the crystal at rev-vdW-DF2's lattice (a = 2.711, c = 4.276 Å), and is 7.2 Å thick, with its lowest 50% of atoms held. It has narrow (0001) terraces, between steps of both close-packed sorts. In rev-vdW-DF2's tests of this slab with Cl, CO and an adatom, a finer k-mesh than the energies' moved an energy of adsorption by up to 0.01 eV (0.6%), a wider cell (where the site was the same) by 0.01 eV (0.6%), and more held layers by 0.13 eV (7.0%), where the percentages are of those energies' mean size.", "method": "Plane-wave PAW DFT in our DFT code. rev-vdW-DF2 made the structures and vibrations, from starts that learned potentials proposed, and r²SCAN+rVV10, optB88-vdW and RPBE are single points on those structures. optB88-vdW is close kin to rev-vdW-DF2, so their agreement shows little. RPBE has no dispersion, so it binds large fragments too weakly, to the slab and to each other. A star marks what is adsorbed. Energies are electronic, with no zero-point energy unless they say so. PET-MAD ran with D3 dispersion. The slab is Ru100, with its lowest 50 atoms held, in a cell of 1.69 nm² by 25 Å, with a dipole correction. Its k-mesh is 2×2 shifted for structures and 2×2 shifted for energies, which are extrapolated from a Gaussian smearing of 0.2 eV. Each energy had a search for lower electronic states. rev-vdW-DF2's also tested for a magnet, and the other methods have spin only where it found one. In a bond or a structure the slab's atoms are marked (s) and the layer's (l), and z is from the slab's highest atom under the layer alone. Atoms count as bonded within 1.22 times the sum of their covalent radii plus 0.1 Å, and hollows of different stacking aren't told apart. Wavenumbers are with the slab held still, so by the reduced mass the stretch of a bond to one of its atoms is too low, by up to about half where that atom is much the lighter. The layer is held still too, so the stretch of a heavy atom's bond to one of its light atoms can be several times too low. The layer's copies are spectators, and whatever the equation names is added to them. Every structure has that same count, which stay whole on the slab but are arranged anew, and its energy is taken against the layer alone, as its own search arranged it, which needn't be the lowest way. What is added can squeeze the spectators into the rest of a small cell, which can cost more than on a wide face at this coverage. Only a metal atom that is added, bare or in a complex, may bond to spectators, and not if one of its ligands is their like. Any other bond to one counts as another species, and so as another step. Whether such a layer would form, or last at a process's temperature, isn't tested here. Each reactant and product is at its lowest found, in a cell of its own with the whole layer.", "the_layer_alone_in_rev-vdW-DF2": {"copies_by_their_bonds": {"N to 1 Ru (×2)": 4}}, "search": "The learned potential PET-MAD began 18 scans and 40 guesses with the bonds half made, tried tops in 64 further arrangements of the spectators, and refined the lowest. DFT tried 3 of its lowest paths, and a lower one may exist. Moves between sites, of the spectators too, are taken to be faster than the step.", "known_errors": ["Against 15 barriers of small molecules on Ru, Rh, Ir and NiAl, derived from measurements (three are those of functionals that match molecular beams, one of them RPBE), the mean absolute error was 0.41 eV (46% of the mean size) in rev-vdW-DF2, 0.50 (55%) in r²SCAN+rVV10, 0.35 (39%) in optB88-vdW and 0.16 (18%) in RPBE. On average rev-vdW-DF2 put the 7 from the gas 0.56 eV (77%) too low, the 5 splittings on the surface 0.29 eV (31%) too low and the 3 recombinations 0.28 eV (22%) too high. In rev-vdW-DF2, 29 differences between them of over 0.2 eV (0.87 on average) were 58% off, and 86% had the right sign. So rev-vdW-DF2 missed our pass mark (0.2 eV and 25%, with differences under 50% off and 85% right in sign). RPBE met it. Trends between faces are barely tested. No measured case had a halogen, a precursor or a large ligand, or was on Mo or a silicide.", "That check is of clean faces. Among spectators only two values were checked, water's binding among O on Ru and CO's barrier to burning among O on Rh (with 0.44 of a layer, against the measured 0.5), and the mean absolute error was 0.18 eV (20% of the mean size) in rev-vdW-DF2, 0.33 (37%) in r²SCAN+rVV10, 0.18 (21%) in optB88-vdW and 0.27 (30%) in RPBE. These are too few for a pass.", "A lower arrangement may exist. A fragment that is no step's reactant has seldom had such a start.", "Of 161 random states and tops on covered faces, a search twice as long from another seed found one lower by over 0.1 eV for 29 (18%), by 1.12 eV at most, and only a higher one for 25. It found one for 1 of the 2 that had none.", "In 14 random cases with no spin in the narrower cells, VASP's r²SCAN+rVV10 gave the saddles' heights over their two ends within 0.008 eV of this program's on average (1.0% of their mean size), and 0.04 eV at worst."], "outcome": "The top is a saddle that was converged on DFT's forces, with a negative curvature along its mode. DFT relaxations from its two sides gave the structures before and after it. Those could stop at 0.05 eV/Å, so either may be a shelf and no true minimum.", "top_above_the_reactants_eV": {"covered": {"rev-vdW-DF2": 0.07, "r²SCAN+rVV10": 0.12, "optB88-vdW": 0.1, "RPBE": -0.26, "range": "0.38 eV, 276% of their mean size (0.05 eV without RPBE)"}, "clean": {"rev-vdW-DF2": 0.05, "r²SCAN+rVV10": 0.04, "optB88-vdW": 0.06, "RPBE": 0.06}}, "top_above_the_free_molecule_eV": {"covered": {"rev-vdW-DF2": -2.61, "r²SCAN+rVV10": -2.81, "optB88-vdW": -2.35, "RPBE": -2.15, "range": "0.66 eV, 27% of their mean size (0.46 eV without RPBE)", "signs": "agree"}, "clean": {"rev-vdW-DF2": -2.86, "r²SCAN+rVV10": -3.16, "optB88-vdW": -2.57, "RPBE": -2.2}}, "top_above_the_products_eV": {"covered": {"rev-vdW-DF2": 0.4, "r²SCAN+rVV10": 0.56, "optB88-vdW": 0.31, "RPBE": -0.24, "range": "0.80 eV, 212% of their mean size (0.25 eV without RPBE)"}, "clean": {"rev-vdW-DF2": 0.49, "r²SCAN+rVV10": 0.53, "optB88-vdW": 0.49, "RPBE": 0.52}}, "reaction_energy_eV": {"covered": {"rev-vdW-DF2": -0.33, "r²SCAN+rVV10": -0.44, "optB88-vdW": -0.21, "RPBE": -0.01, "range": "0.43 eV, 174% of their mean size (0.23 eV without RPBE)", "signs": "too near zero to tell"}, "clean": {"rev-vdW-DF2": -0.44, "r²SCAN+rVV10": -0.49, "optB88-vdW": -0.43, "RPBE": -0.46}}, "rise_of_the_top_from_the_clean_face_eV": {"rev-vdW-DF2": 0.25, "r²SCAN+rVV10": 0.35, "optB88-vdW": 0.22, "RPBE": 0.05, "range": "0.30 eV, 138% of their mean size (0.13 eV without RPBE)", "signs": "agree"}, "rates": {"about": "By transition-state theory, at kT/h over the highest in free energy of the top and the two sides, with no tunnelling, diffusion or count of equivalent paths. Where two fragments meet, a constant is per site, and is to be multiplied by both coverages. The adsorbate's atoms vibrate harmonically on a rigid slab, with imaginary modes and those under 50 cm⁻¹ raised to that, which understates the entropy of what is loosely bound. They leave out the layer's own vibrations and the entropy of its arrangements.", "°C": [200, 300, 400], "forward": {"rev-vdW-DF2_zero_point_change_to_the_top_eV": -0.08, "rev-vdW-DF2_prefactor_over_the_top_at_300_°C_per_s": "8.1e+12", "log10_rate_constant_per_s": {"rev-vdW-DF2": [12.9, 13.0, 13.0], "r²SCAN+rVV10": [12.5, 12.6, 12.7], "optB88-vdW": [12.6, 12.7, 12.8], "RPBE": [13.0, 13.1, 13.1], "range": [0.5, 0.5, 0.4], "range_without_RPBE": [0.4, 0.4, 0.3]}}, "backward": {"rev-vdW-DF2_zero_point_change_to_the_top_eV": 0.01, "rev-vdW-DF2_prefactor_over_the_top_at_300_°C_per_s": "1.0e+13", "log10_rate_constant_per_s": {"rev-vdW-DF2": [8.6, 9.4, 10.0], "r²SCAN+rVV10": [7.0, 8.0, 8.8], "optB88-vdW": [9.6, 10.3, 10.7], "RPBE": [12.0, 12.3, 12.5], "range": [5.0, 4.3, 3.7], "range_without_RPBE": [2.6, 2.3, 1.9]}}, "from_the_gas": {"about": "Of an ideal gas that is trapped at every collision, and then either leaves or takes this step, on 15 sites a nm². It assumes a free way to where the path begins, which may be a ready hole in the layer, so the real chance may be orders of magnitude lower.", "collisions_per_site_and_s_at_10_Pa": [22000.0, 20000.0, 18000.0], "log10_chance_per_collision_if_the_way_in_is_free": {"rev-vdW-DF2": [0.0, 0.0, 0.0], "r²SCAN+rVV10": [0.0, 0.0, 0.0], "optB88-vdW": [0.0, 0.0, 0.0], "RPBE": [0.0, 0.0, 0.0], "range": [0.0, 0.0, 0.0], "range_without_RPBE": [0.0, 0.0, 0.0]}}}, "in_rev-vdW-DF2": {"apart": {"BH3*": "B to 4 Ru; H to 1 Ru (×2)", "BH2*": "B to 5 Ru; H to 2 Ru; H to 1 Ru", "H*": "H to 3 Ru"}, "along_the_path": {"before": {"eV_against_the_top_on_the_structures_mesh": -0.06, "parting_B1–H2_Å": 1.42, "bonded": "B to 4 Ru; H to 1 Ru (×3)"}, "top": {"eV_against_the_top_on_the_structures_mesh": 0.0, "parting_B1–H2_Å": 1.91, "bonded": "B to 4 Ru; H to 2 Ru; H to 1 Ru (×2)"}, "after": {"eV_against_the_top_on_the_structures_mesh": -0.31, "parting_B1–H2_Å": 2.96, "bonded": "B to 4 Ru; H to 3 Ru; H to 1 Ru (×2)"}}, "at_the_top": {"bonds_to_the_slab_Å": {"B1–Ru(s)": [2.1, 2.23, 2.26, 2.6], "H2–Ru(s)": [1.71, 1.96], "H3–Ru(s)": [1.84], "H4–Ru(s)": [1.99]}, "own_bonds_Å": {"B1–H3": 1.34, "B1–H4": 1.3}, "bader_charge_e": -0.39, "bader_charges_e": {"B1": 0.7, "H2": -0.18, "H3": -0.42, "H4": -0.49}, "work_function_eV": {"the_layer_alone": 2.95, "with_it": 2.9}, "wavenumbers_cm-1": "347i 293 319 487 542 655 693 723 1228 1585 1656 1826", "to_the_nearest_spectators_Å": ["H4–H(l) 2.59", "H2–N(l) 2.65", "H3–H(l) 3.00"], "structure_Å": "B1 0.00 0.00 0.07; H2 1.37 -1.33 0.10; H3 -0.90 -0.66 0.81; H4 0.58 0.75 0.95; Ru(s) -0.49 1.15 -1.62; Ru(s) 0.85 -1.30 -1.53; Ru(s) -1.78 -1.15 -0.73; Ru(s) 1.50 2.11 -0.16; Ru(s) 2.96 -0.21 -0.12; H(l) -1.15 2.56 1.60; N(l) 3.08 -0.47 1.94; H(l) -2.98 -2.25 2.27"}}, "notes": ["Some of the clean face's values are from a cell of another width.", "Where a top lies below the reactants or the products, the barrier is only the rise to the higher of those."], "doubts": ["The barrier to getting through the layer from the gas has no estimate here, and may be what limits this step."], "run_times": ["a search for a fragment's layers with the learned potential PET-MAD (220 atoms): 7,335 s on 16 vCPUs (AMD EPYC).", "anneals by molecular dynamics, and relaxations with a learned potential, and not DFT (160 atoms): 135 s on one shared H100.", "relaxations with a learned potential, and not DFT (160 atoms): 3 s on one shared H100.", "rev-vdW-DF2 relaxation of a slab in our DFT code, 4 runs (160 atoms): 774 to 1,105 s each on 16 vCPUs (AMD EPYC).", "rev-vdW-DF2 single point on a slab in our DFT code, with a search for lower electronic states, 3 runs (160 to 164 atoms): 194 to 1,612 s each on 16 vCPUs (AMD EPYC, Intel Xeon).", "a search for a fragment's poses with the learned potential PET-MAD (104 atoms): 174 s on 16 vCPUs (Intel Xeon).", "a search for a step's saddles with the learned potential PET-MAD, 2 runs (104 to 164 atoms): 858 to 2,596 s each on 16 vCPUs (Intel Xeon).", "a search for a fragment's poses among spectators with the learned potential PET-MAD (164 atoms): 1,151 s on 16 vCPUs (Intel Xeon).", "rev-vdW-DF2 search for a saddle and its ends in our DFT code, with the learned potential PET-MAD choosing the steps (164 atoms): 5,044 s on 16 vCPUs (Intel Xeon).", "r²SCAN+rVV10 single point on a slab in our DFT code, with a search for lower electronic states, 2 runs (160 to 164 atoms): 316 to 575 s each on 16 vCPUs (AMD EPYC, Intel Xeon).", "optB88-vdW single point on a slab in our DFT code, with a search for lower electronic states, 2 runs (160 to 164 atoms): 80 to 230 s each on 16 vCPUs (AMD EPYC, Intel Xeon).", "RPBE single point on a slab in our DFT code, with a search for lower electronic states, 2 runs (160 to 164 atoms): 51 to 56 s each on 16 vCPUs (AMD EPYC).", "rev-vdW-DF2 force constants of an adsorbate by finite differences in our DFT code (164 atoms): 1,046 s on 16 vCPUs (AMD EPYC)."]}